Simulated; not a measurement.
{"formula": "Cd2ZnSe2S", "space_group": "Cmc2_1", "property": "surface energy and band edges", "of": {"face": "(1 0 0)", "termination": "CdSe, with ZnS at 1.97 Å beneath it as cut"}, "method": {"name": "r²SCAN+rVV10 on a slab, with HSE06 for the band edges that are marked so", "program": "dft", "known_error": "In our tests on ten faces, ionisation energies were on average 0.4 eV off in HSE06 and 0.8 in r²SCAN, and up to 1.1 and 1.7 too low (MgO), and seven faces' affinities 0.3 and 0.4 eV off on average, and up to 0.9 and 1.2; the surface energy is untested."}, "notes": ["The cut breaks 8.3 Cd–Se (2.64 Å) bonds per nm², for the two new faces together.", "The slab is bare and stoichiometric. A learned potential (PET-OMat) chose its cut and starting positions, from which r²SCAN+rVV10 relaxed it, with its middle held. A reconstruction may have been missed.", "The remaining notes are on the crystal's structure and ground state.", "The gap in r²SCAN+rVV10 is typically 20 to 30% too narrow, by our tests."], "structure": {"cell": {"a": 12.505, "b": 7.166, "c": 6.708}, "sites": [["Cd", "8b", 0.1588, 0.1754, 0], ["Zn", "4a", 0, 0.3515, 0.4833], ["Se", "8b", 0.1557, 0.1793, 0.6059], ["S", "4a", 0, 0.3563, 0.1348]], "relaxed_in": "r²SCAN+rVV10", "starting_structure": "a calculated one from the Alexandria database", "slab": {"atoms": 36, "thickness_A": 18.8, "surface_cell": {"a": 6.71, "b": 7.17, "gamma": 90.0}}}, "values": {"surface_energy_J_per_m2": 0.48, "ionisation_energy_eV": 6.03, "electron_affinity_eV": 4.56, "ionisation_energy_hse06_eV": 6.36, "electron_affinity_hse06_eV": 4.33, "gap_at_face_eV": 1.47, "tensile_surface_stress_averaged_over_directions_N_per_m": 0.6, "outer_atoms_move_out_from_slab_middle_A": {"Se": 0.21, "Cd": -0.49}}, "ground_state": {"method": "r²SCAN+rVV10", "program": "dft", "energy_above_hull_meV_per_atom": 22, "magnetic_order": "none"}, "run_times": {"this_property": ["The learned potential PET-OMat, first guess at the structure, which DFT may not use (12 atoms): 10 s on 4 vCPUs (AMD EPYC).", "The learned potential PET-OMat, screening and relaxations of candidate slabs, 3 runs (at most 128 atoms): from 41 s (1 face) to 4.1 min (12 faces) on 16 vCPUs (Intel Xeon), summing to 5.5 min.", "r²SCAN+rVV10 relaxation in a fixed cell, 2 runs (cell with vacuum): 1.7 min (24 atoms, 9 k-points, 4 steps) and 1.7 min (36 atoms, 6 k-points, 6 steps) on 4 vCPUs (Intel Xeon).", "r²SCAN+rVV10 single point, 5 runs: from 11 s (12 atoms, 36 k-points) to 82 s (36 atoms, 6 k-points, cell with vacuum) on 4 vCPUs, summing to 2.7 min.", "r²SCAN+rVV10 relaxation in a fixed cell, 4 runs (cell with vacuum): from 23 s (24 atoms, 9 k-points, 5 steps) to 52 s (60 atoms, 6 k-points, 6 steps) on 16 vCPUs, summing to 2.3 min.", "r²SCAN+rVV10 single point, 3 runs (cell with vacuum): from 17 s (36 atoms, 9 k-points) to 40 s (60 atoms, 6 k-points) on 16 vCPUs (AMD EPYC), summing to 78 s.", "r²SCAN+rVV10 single point, 4 runs (cell with vacuum): from 27 s (24 atoms, 4 k-points) to 41 s (24 atoms, 9 k-points) on 4 vCPUs (AMD EPYC), summing to 2.1 min.", "r²SCAN+rVV10 single point with band energies, 3 runs (cell with vacuum): from 26 s (36 atoms, 9 k-points, bands at 16 k-points) to 1.8 min (60 atoms, 6 k-points, bands at 14 k-points) on 16 vCPUs (AMD EPYC), summing to 2.9 min.", "r²SCAN+rVV10 single point with band energies, 2 runs (12 atoms, bands at 1 k-point): 14 s (3×3×3 k-mesh) and 18 s (64 k-points) on 4 vCPUs (AMD EPYC).", "HSE06 single point (12 atoms, 64 k-points): 32 s on 16 vCPUs (AMD EPYC).", "HSE06 single point, 3 runs (cell with vacuum): from 29 s (24 atoms, 4 k-points) to 42 s (36 atoms, 2 k-points) on 16 vCPUs, summing to 1.8 min.", "Together these used 4.4 vCPU-hours.", "These runs were for 3 cuts of its faces together."]}}